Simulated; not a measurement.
{"formula": "C18H48GeSi3Sn", "space_group": "R3", "property": "relaxed structure and formation energy", "method": {"name": "r²SCAN+rVV10", "program": "dft", "known_error": "On molecular and organic crystals with hydrogen in our tests, none with a Hubbard U, it put 14 formation energies 0.1 eV per atom below their measured enthalpies, and made volumes 5% too small, on average. Its competing phases and elements may have used any of our builds. Put on one zero, their energies agreed within 0.13 meV per atom in nine of ten, but about one magnetic run in fifty ended in another state."}, "notes": ["The values with spin–orbit coupling rest on a further run, with no atom moved. All the others leave it out.", "The hull is built from a list of measured and predicted phases of these elements, in the same method. Most of those were relaxed by a learned potential and then loosely by DFT, which in a few left the potential's cell as it was.", "The formation energy leaves out zero-point energy, which matters with so much hydrogen.", "The cohesive energy is relative to free atoms, and not to free molecules.", "An organic compound can lie far above the hull and still keep, since its bonds change only over high barriers.", "The groups are judged by their atoms' distances, and leave out bonds to metals.", "A label such as C1 counts that element's sites, in the structure's order.", "Our list of phases has no other structure of this formula, so none was compared.", "In a crystal of molecules, the gap in r²SCAN+rVV10 was typically 35 to 45% narrower than by G₀W₀ in our tests."], "values": {"formation_energy_eV_per_atom": -0.173, "energy_above_hull_meV_per_atom": 72, "cohesive_energy_eV_per_atom": 4.02, "band_gap_eV": 4.69, "gap_is_direct": false, "least_direct_gap_eV": 4.77, "density_g_per_cm3": 1.36, "volume_Å3_per_atom": 9.26, "magnetic_order": "none", "formation_energy_with_spin_orbit_eV_per_atom": -0.173, "band_gap_with_spin_orbit_eV": 4.66, "least_direct_gap_with_spin_orbit_eV": 4.72, "covalent_groups_of_non_metals_per_formula_unit": {"C3H9Si": 3, "C3H7": 3}, "dimensions_of_bonding": 0, "is_polar": true, "nearest_neighbours_Å": {"C–H": 1.09, "Si–C": 1.88, "Sn–C": 2.19, "Ge–Si": 2.38}, "neighbours": {"Sn": "3 C at 2.19 Å and 1 Ge at 2.61 Å [SnC₃, with angles of 109°]", "Ge": "3 Si at 2.38 Å and 1 Sn at 2.61 Å", "Si": "3 C at 1.88 Å and 1 Ge at 2.38 Å [SiC₃, with angles of 108 and 109°]", "C1": "1 H at 1.10 Å, 2 C at 1.52 Å (C–C–C 111°) and 1 Sn at 2.19 Å", "C2, C4 and C5": "3 H at 1.09 to 1.10 Å and 1 Si at 1.88 Å", "C3 and C6": "3 H at 1.09 to 1.10 Å and 1 C at 1.52 Å", "H1, H2, H3, H4, H5, H6, H7, H8, H9, H10, H11, H12, H13, H14, H15 and H16": "1 C at 1.09 to 1.10 Å"}, "shortest_distances_of_other_pairs_Å": {"Si–Si": 3.85}, "lowest_mixture_of_other_formulas": [{"formula": "CH4", "space_group": "I-43m", "share_of_atoms": 0.845, "formation_energy_eV_per_atom": -0.258, "structure_is_from": "the Materials Project"}, {"formula": "SiC", "space_group": "P6_3mc", "share_of_atoms": 0.085, "formation_energy_eV_per_atom": -0.324, "structure_is_from": "the Materials Project"}, {"formula": "C", "share_of_atoms": 0.042}, {"formula": "Ge", "share_of_atoms": 0.014}, {"formula": "Sn", "share_of_atoms": 0.014}], "energy_above_that_mixture_meV_per_atom": 72}, "structure": {"cell": {"a": 14.443, "c": 10.913}, "sites": [["Sn", "3a", 0, 0, -0.0003], ["Ge", "3a", 0, 0, 0.2386], ["Si", "9b", 0.0562, 0.8822, 0.3167], ["C", "9b", 0.0228, 0.1523, 0.9297], ["C", "9b", 0.0235, 0.8596, 0.4846], ["C", "9b", 0.0549, 0.1702, 0.795], ["C", "9b", 0.0583, 0.2629, 0.296], ["C", "9b", 0.0941, 0.6793, 0.9056], ["C", "9b", 0.1758, 0.4305, 0.6181], ["H", "9b", -0.0048, 0.1062, 0.7373], ["H", "9b", -0.0105, 0.4371, 0.9948], ["H", "9b", 0.01, 0.7535, 0.1425], ["H", "9b", 0.0098, 0.6947, 0.2845], ["H", "9b", 0.0404, 0.268, 0.1997], ["H", "9b", 0.0434, 0.8683, 0.7778], ["H", "9b", 0.0532, 0.9348, 0.5343], ["H", "9b", 0.0599, 0.8164, 0.5255], ["H", "9b", 0.0616, 0.2451, 0.7622], ["H", "9b", 0.0877, 0.2145, 0.9847], ["H", "9b", 0.0994, 0.4168, 0.0146], ["H", "9b", 0.0998, 0.3636, 0.5854], ["H", "9b", 0.1439, 0.7662, 0.9101], ["H", "9b", 0.1879, 0.125, 0.4995], ["H", "9b", 0.1838, 0.4168, 0.7149], ["H", "9b", 0.1865, 0.7602, 0.5691]], "relaxed_in": "r²SCAN+rVV10", "before_relaxation": {"source": "a measured one from the Crystallography Open Database", "space_group": "R3", "cell": {"a": 14.701, "c": 11.021}, "sites": [["Sn", "3a", 0, 0, 0], ["Ge", "3a", 0, 0, 0.2369], ["Si", "9b", 0.056, 0.8843, 0.3138], ["C", "9b", 0.0247, 0.1503, 0.9315], ["C", "9b", 0.0258, 0.8621, 0.4803], ["C", "9b", 0.0563, 0.1689, 0.7981], ["C", "9b", 0.0575, 0.2586, 0.293], ["C", "9b", 0.098, 0.6783, 0.9039], ["C", "9b", 0.1741, 0.4348, 0.6206], ["H", "9b", 0.0034, 0.1128, 0.7502], ["H", "9b", 0.0065, 0.4442, 0.9927], ["H", "9b", 0.0069, 0.7615, 0.1527], ["H", "9b", 0.0098, 0.7077, 0.2743], ["H", "9b", 0.0473, 0.265, 0.2081], ["H", "9b", 0.0488, 0.8778, 0.7877], ["H", "9b", 0.0544, 0.9286, 0.5209], ["H", "9b", 0.0565, 0.8231, 0.5133], ["H", "9b", 0.0632, 0.2344, 0.7724], ["H", "9b", 0.0823, 0.206, 0.9784], ["H", "9b", 0.1047, 0.4293, 0.001], ["H", "9b", 0.1082, 0.3802, 0.5896], ["H", "9b", 0.1422, 0.753, 0.9118], ["H", "9b", 0.1769, 0.128, 0.4918], ["H", "9b", 0.178, 0.4249, 0.7061], ["H", "9b", 0.2015, 0.7694, 0.5801]]}}, "measured": ["Measured at 100 K: a = 14.701 Å and c = 11.021 Å (Baumgartner et al., Organometallics, 2005; COD 4076218). The relaxed volume is 4.4% smaller. In the measured cell, the relaxed fractional coordinates put every atom but H within 0.09 Å of its measured place, and every H within 0.24 Å. A measured place of H is often rough, above all where it was found with X-rays, which hardly see H and put it too near the atom that it is bonded to."], "notes_on_the_results": {"notes": ["DFT reaches this structure both by itself and after a learned potential has taken the relaxation's first steps. No distortion of lower symmetry was looked for, except any that an order of spins or orbitals brings, so the crystal may be unstable against one.", "The strongest bonds, judged by their lengths, form separate SnGeSi₃C₁₈H₄₈ groups, and the shortest contact between those is H–H at 2.27 Å. Between atoms other than H it is C–C at 3.62 Å.", "The formation energy is relative to grey Sn, diamond Ge, diamond Si, graphite and H₂ molecules.", "No moments survive from a start with parallel spins.", "The band gap is indirect, from the zone-boundary point k = (0.5, 0, 0.5) to Γ. The least direct gap lies at Γ. Here k is in the reciprocal axes of the conventional cell."]}, "run_times": {"relaxation_and_ground_state": ["The learned potential PET-MAD, first guess at the structure, which DFT may not use (71 atoms): 29 s on 4 vCPUs (Intel Xeon).", "r²SCAN+rVV10 single point, 3 runs (71 atoms, 3×3×3 k-mesh): from 6 s to 21 s (spin-polarised) on 16 vCPUs (AMD EPYC), summing to 46 s.", "r²SCAN+rVV10 relaxation, 4 runs (71 atoms): from 18 s (3×3×3 k-mesh, 6 steps) to 27 s (3×3×3 k-mesh, 7 steps) on 16 vCPUs (AMD EPYC), summing to 89 s.", "r²SCAN+rVV10 single point with band energies, 3 runs (71 atoms, 3×3×3 k-mesh): from 12 s (bands at 7 k-points) to 30 s (bands at 31 k-points) on 16 vCPUs (AMD EPYC), summing to 71 s.", "r²SCAN+rVV10+SOC single point with band energies (71 atoms, 3×3×3 k-mesh, bands at 10 k-points): 35 s on 16 vCPUs (AMD EPYC).", "Together these used 66 vCPU-minutes."]}}